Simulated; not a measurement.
{"formula": "Rb2PtH6", "space_group": "Fm-3m", "property": "dielectric response", "method": {"name": "r²SCAN perturbation theory, at 0 K", "program": "dft", "known_error": "In our tests against measurements, in r²SCAN, electronic permittivities under 5, in transition metals' compounds, were typically 10% off (4 crystals), and static ones under 20 were 4% off (85, mostly measured at room temperature)."}, "notes": ["The indices and the reflectance, at normal incidence, hold well below the gap and above the vibrations, and the polarisability is by Clausius and Mossotti's relation.", "Tensors have x along a and y in the plane of a and b, and a Born tensor is that of the atom at its site's listed position, with a row for each direction of the field.", "The listed frequencies are harmonic, at Γ and transverse, with each degenerate set given once. Stability away from Γ wasn't calculated.", "The values leave out spin–orbit coupling.", "The remaining notes are on the crystal's structure and ground state.", "The gap in r²SCAN is typically 20 to 30% too narrow, by our tests.", "With spin–orbit coupling a gap in r²SCAN is usually too narrow, so it needn't be nearer the real one than the gap without."], "structure": {"cell": {"a": 8.505}, "sites": [["Rb", "8c", 0.25, 0.25, 0.25], ["Pt", "4a", 0, 0, 0], ["H", "24e", 0.193, 0, 0]], "relaxed_in": "r²SCAN", "starting_structure": "a calculated one from the Materials Project"}, "values": {"static_permittivity": 5.13, "electronic_permittivity": 2.61, "ionic_permittivity": 2.52, "refractive_index": 1.62, "principal_refractive_indices": [1.615, 1.615, 1.615], "birefringence": 0.0, "reflectance_below_the_gap": 0.055, "electronic_polarisability_Å3_per_formula_unit": 12.8, "static_permittivity_tensor": [[5.13, 0, 0], [0, 5.13, 0], [0, 0, 5.13]], "electronic_permittivity_tensor": [[2.61, 0, 0], [0, 2.61, 0], [0, 0, 2.61]], "born_charges_e": [{"site": "Rb", "mean": 1.1}, {"site": "Pt", "mean": -0.43}, {"site": "H", "mean": -0.3, "tensor": [[-1.0, 0, 0], [0, 0.06, 0], [0, 0, 0.06]]}], "infrared_active_frequencies_cm-1": [87, 892, 1726], "permittivity_that_each_adds": [2.29, 0.01, 0.21], "other_optical_frequencies_cm-1": [78, 359, 815, 842, 2124, 2130], "highest_polar_longitudinal_frequency_cm-1": 1794}, "ground_state": {"method": "r²SCAN", "program": "dft", "energy_above_hull_meV_per_atom": 0, "magnetic_order": "none"}, "notes_on_the_results": {"notes": ["Of the 2.52 that the ions add to the mean permittivity, 2.29 comes from the vibration at 87 cm⁻¹ (kinetic energy 54% Rb and 45% Pt) and 0.21 from that at 1726 cm⁻¹ (99% H). The polar vibrations' mean frequency, weighted by what each adds and taken over inverse squares, is 91 cm⁻¹.", "The lowest optical vibration's kinetic energy is 100% Rb, and the highest one's 100% H.", "The structure's symmetry forbids piezoelectricity."]}, "run_times": {"this_property": ["r²SCAN DFPT Γ-point phonons, permittivity and Born charges with their ground state (9 atoms, 4×4×4 k-mesh, further k-points of its own for the field's response): 35 s on 4 vCPUs (Intel Xeon)."]}}